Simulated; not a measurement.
{"formula": "Ba2Cu2VF12", "space_group": "P-1", "property": "refractive index and optical absorption", "method": {"name": "r²SCAN+U by independent particles, moved to HSE06's gap, without excitons, local fields, phonons or spin–orbit coupling", "program": "dft", "known_error": "We have no test on magnets, and in our tests on 54 other crystals with direct gaps over 1.2 eV, it missed the refractive index measured below the gap by 3% on average."}, "notes": ["The onsets share the error of HSE06's gap. In our tests on 44 magnetic insulators of 3d metals, HSE06 missed the measured gap, mostly an edge of absorption, by 0.7 eV on average, and was usually too wide.", "The remaining notes are on the crystal's structure and ground state.", "r²SCAN+U can choose the wrong magnetic order, or give one to a crystal that really has none."], "caution": "Some of these results are doubtful; see the notes after them.", "structure": {"cell": {"a": 5.306, "b": 7.082, "c": 7.295, "alpha": 65.51, "beta": 69.59, "gamma": 71.58}, "sites": [["Ba", "2i", 0.2242, 0.2902, 0.2869], ["Cu", "2i", 0.4505, 0.7154, 0.3295], ["V", "1a", 0, 0, 0], ["F", "2i", 0.0287, 0.7428, -0.0059], ["F", "2i", 0.0924, 0.8779, 0.2586], ["F", "2i", 0.2308, 0.4498, 0.5655], ["F", "2i", 0.3253, 0.8482, 0.5309], ["F", "2i", 0.3694, 0.9958, 0.8626], ["F", "2i", 0.4635, 0.4149, 0.866]], "relaxed_in": "r²SCAN+U (U = 1 eV on V)", "starting_structure": "a calculated one from the Materials Project"}, "values": {"refractive_index_at_long_wavelengths": 1.62, "electronic_permittivity": 2.64, "refractive_index_at_589_nm": 1.66, "refractive_index_at_589_nm_by_polarisation": {"at 44° from c": 1.62, "at 39° from b": 1.64, "at 37° from a": 1.73}, "birefringence_at_long_wavelengths": 0.064, "birefringence_at_589_nm": 0.109, "abbe_number": 16, "onset_of_direct_absorption_at_1_per_μm_eV": 3.24, "onset_above_band_gap_eV": 0.0, "onset_of_direct_absorption_at_10_per_μm_eV": 3.27, "direct_absorption_at_589_nm_per_μm": 0, "efficiency_of_an_ideal_solar_cell_0.5_μm_thick_by_direct_absorption_percent": 1.4}, "ground_state": {"method": "r²SCAN+U", "program": "dft", "energy_above_hull_meV_per_atom": 6, "magnetic_order": "antiferromagnetic", "kind_of_order_is_decided_in_this_method": false}, "notes_on_the_results": {"notes": ["Every transition is moved up by 2.29 eV, which makes the least direct gap 3.24 eV, as in HSE06. That is also its band gap.", "The transition across r²SCAN+U's least direct gap is forbidden or nearly so: its Kane energy 2|p|²/m is under 0.01 eV. No transition at that point up to 3.0 eV higher has a mean Kane energy of 1 eV. But absorption is strong just above that gap, so the transition across the least direct gap doesn't describe the edge.", "Some polarisation reaches 1 per μm at 3.24 eV, but from 3.50 to 3.86 eV none does, and only at 4.24 eV do they all. The first polarisation lies at 47° from a and the last at 43° from b, 12° apart. In between, the strongest absorption falls back to 0.00 per μm, at 3.62 eV.", "Up to 10 eV, the mean ε₂, smoothed, has 5 peaks, of which the lowest in energy and the most prominent are 1.9 at 3.3 eV, 0.54 at 5.0 eV, 2.0 at 7.5 eV and 1.2 at 8.5 eV.", "The shift exceeds the gap that it corrects, so the strength of the absorption near the edge is uncertain. Where that absorption is strong, the index is uncertain too, even at long wavelengths. In a magnet one shift for all transitions is crude, and those within an ion's own shell, which colour many such crystals, are missing.", "A weaker band lies below the main absorption, and the onset at 1 per μm may be either's.", "The remaining notes are on the crystal's structure and ground state.", "The magnetic order is undecided, since the lowest states are too close to rank with confidence.", "The crystal has moments on Cu, which has no U, and in our tests on such compounds the gap in r²SCAN+U was typically a third of HSE06's."]}, "run_times": {"this_property": ["HSE06 single point with band energies (34 atoms, 18 k-points, bands at 9 k-points, spin-polarised): 2.0 min on 16 vCPUs (AMD EPYC).", "r²SCAN+U single point with independent-particle optics, 2 runs (34 atoms, 96 k-points, spin-polarised): 1.7 min (1 k-point for the optics, 74 empty bands) and 85 min (129 empty bands) on 16 vCPUs (AMD EPYC).", "Together these used 24 vCPU-hours."]}}